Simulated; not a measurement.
{"formula": "C14H13NO3S", "space_group": "P-1", "property": "orbital make-up of the electronic states", "method": {"name": "r²SCAN+rVV10, with Löwdin's projections of the states", "program": "our DFT code", "known_error": "In our tests on 61 crystals, our DFT code and VASP agreed within 0.05 eV on a centre and 1 point on a share nine times in ten, but another choice of orbitals often changes a share by 10 to 60% of itself, and typically moves a centre by 0.1 eV, or by 0.3 for an early metal's d and 0.7 for a metal's p."}, "notes": ["Our DFT code projects the states on free atoms' orbitals, made orthogonal by Löwdin's method, and our own script averages over energy, so counts and shares are approximate.", "A shell's centre is the mean energy of the middle 80% of its filled states, over all its element's atoms, and its marks are the means around their 10% and 90% points. Its count includes its share of the bonds, so a formally empty shell has one too.", "Energies are from the valence-band top, and states are counted down to −12 eV. A shell may have gaps between its marks, so its centre is a mean and needn't be a level. Weight in a distant band can pull a mark far out, and the centre too.", "The shares of the highest filled and the lowest empty state are means over any states that are degenerate with them. Those within 0.3 eV can differ, since a flatter band nearby can outweigh that state.", "The rest of the states lies in shells that aren't named, such as most elements' outer s, or in no orbital, as between the atoms.", "The remaining notes are on the crystal's structure and ground state.", "In a crystal of molecules, the gap in r²SCAN+rVV10 was typically 35 to 45% narrower than by G₀W₀ in our tests."], "caution": "Some of these results are doubtful; see the notes after them.", "structure": {"cell": {"a": 5.333, "b": 10.231, "c": 10.981, "alpha": 85.43, "beta": 83.12, "gamma": 80.56}, "sites": [["C", "2i", 0.0113, 0.3904, 0.2647], ["C", "2i", 0.0732, 0.7487, 0.5503], ["C", "2i", 0.1223, 0.7027, 0.6695], ["C", "2i", 0.1181, 0.3, 0.501], ["C", "2i", 0.199, 0.4401, 0.3177], ["C", "2i", 0.2265, 0.8428, 0.4757], ["C", "2i", 0.2254, 0.0477, 0.1522], ["C", "2i", 0.2516, 0.393, 0.4366], ["C", "2i", 0.2469, 0.9275, 0.0984], ["C", "2i", 0.3474, 0.5417, 0.2568], ["C", "2i", 0.354, 0.1486, 0.8137], ["C", "2i", 0.3784, 0.0281, 0.7601], ["C", "2i", 0.4115, 0.0693, 0.2237], ["C", "2i", 0.4566, 0.8305, 0.1168], ["H", "2i", 0.0373, 0.577, 0.827], ["H", "2i", 0.0641, 0.1251, 0.1385], ["H", "2i", 0.1049, 0.9217, 0.4275], ["H", "2i", 0.1047, 0.9082, 0.0425], ["H", "2i", 0.1605, 0.2664, 0.5936], ["H", "2i", 0.1593, 0.5587, 0.0955], ["H", "2i", 0.2696, 0.7383, 0.7118], ["H", "2i", 0.1933, 0.2264, 0.8018], ["H", "2i", 0.2323, 0.0106, 0.7055], ["H", "2i", 0.3412, 0.8882, 0.5314], ["H", "2i", 0.3579, 0.7894, 0.4056], ["H", "2i", 0.3955, 0.4311, 0.479], ["H", "2i", 0.3917, 0.1632, 0.2658], ["O", "2i", 0.2564, 0.3848, 0.9564], ["O", "2i", 0.3591, 0.7009, 0.9362], ["O", "2i", 0.4903, 0.4152, 0.6953], ["N", "2i", 0.2935, 0.5903, 0.1393], ["S", "2i", 0.4818, 0.6793, 0.0473]], "relaxed_in": "r²SCAN+rVV10", "starting_structure": "a measured one from the Crystallography Open Database"}, "values": {"filled_shells": {"C 2p": {"electrons_per_atom": 2.8, "centre_eV": -4.35, "lower_mark_eV": -9.1, "upper_mark_eV": -0.7}, "H 1s": {"electrons_per_atom": 0.7, "centre_eV": -5.4, "lower_mark_eV": -9.8, "upper_mark_eV": -2.6}, "O 2p": {"electrons_per_atom": 4.7, "centre_eV": -3.35, "lower_mark_eV": -6.7, "upper_mark_eV": -0.9}, "N 2p": {"electrons_per_atom": 3.9, "centre_eV": -5.41, "lower_mark_eV": -10.1, "upper_mark_eV": -1.1}, "S 3p": {"electrons_per_atom": 1.6, "centre_eV": -7.46, "lower_mark_eV": -10.8, "upper_mark_eV": -4.4}}, "shares_within_0.3_eV_of_the_valence_band_top_percent": {"C 2p": 87, "O 2p": 7, "H 1s": 3, "N 2p": 2, "the rest": 1}, "shares_within_0.3_eV_of_the_conduction_band_bottom_percent": {"C 2p": 76, "O 2p": 11, "S 3p": 3, "N 2p": 2, "H 1s": 2, "the rest": 7}, "shares_of_the_highest_filled_state_percent": {"C 2p": 88, "O 2p": 7, "H 1s": 4, "N 2p": 1, "the rest": 1}, "shares_of_the_lowest_empty_state_percent": {"C 2p": 78, "O 2p": 8, "S 3p": 4, "H 1s": 1, "N 2p": 1, "the rest": 8}}, "ground_state": {"method": "r²SCAN+rVV10", "program": "our DFT code", "energy_above_hull_meV_per_atom": 205, "magnetic_order": "none"}, "notes_on_the_results": {"notes": ["What a shell has below the lowest energy that is counted, as in the 2s bands of N, O and F, is left out, so its count can be short. That limit may run through a band here, so the marks and centres of N 2p and S 3p may depend on it.", "The remaining notes are on the crystal's structure and ground state.", "Its volume ends 8% smaller than in the measured structure from which it began. The calculation leaves out thermal and zero-point expansion."]}, "run_times": {"this_property": ["Our DFT code, r²SCAN+rVV10 single point with density of states (64 atoms, 45 k-points, 330-point k-mesh for the density of states): 12 min on 16 vCPUs (Intel Xeon)."]}}